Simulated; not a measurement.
{"what": "The passage of one Al atom through monolayer GaSe with no defect.", "series": ["Metals through monolayer GaSe with no defect (the metal changes)", "Al through openings in monolayer GaSe (the opening changes)", "Al through sheets with no defect (the sheet changes)"], "method": "Plane-wave PAW DFT in our DFT code, with a smooth cutoff about 450 eV, Gaussian smearing of 0.01 eV, a dipole correction and a search for lower electronic states at each minimum and top. Structures, and every value that names no other method, are from r²SCAN+rVV10 on Γ alone, at its own lattice constant. The values of HSE06+rVV10, rev-vdW-DF2, RPBE are single points at those structures, and not their own minima or saddles. HSE06's rVV10 has our DFT code's own fitted damping. RPBE has no dispersion. Each value under energies includes the change that r²SCAN+rVV10 gave on a Γ-centred 3×3 k-mesh. The periodic cell is neutral, with one guest, and the sheet free-standing, with no substrate, metal film or field. Energies are static, with no zero-point or thermal terms, and with collinear spin and no spin–orbit coupling.", "search": "The learned potential PET-MAD-S 1.6 proposed the structures: it dropped the atom on up to ten spots of each face (or of one, where they're alike) and put it at 16 random places in the sheet, all within 2.8 Å of the cell's middle, and relaxed 3 ways through, of which 1 had its minima relaxed in DFT. The minima and tops given here were then relaxed in r²SCAN+rVV10, with every atom free and the cell fixed, the tops by a climbing elastic band. The atom was also dropped on any of the usual sites that those lacked in r²SCAN+rVV10 itself. The path is the lowest over all those hops, which may be joined through copies by symmetry. Hops that looked far lower than the highest weren't climbed. No path was tried on which the atom stays behind in place of one of the sheet's, so a lower route may exist. The landings and the path were chosen on the coarser k-mesh. In choosing the deepest minimum, one more within 0.15 eV of the lowest was also compared on the finer one.", "lab_check": "The barriers are unchecked, as we found no measured one for a metal's passage through a known opening. Against related measurements, mostly on supported sheets or bulk crystals, r²SCAN+rVV10 missed two of our marks. Taking a top under the free atom's energy plus 0.3 eV as passable, it gave 4 of 5 reported outcomes (3 of them inferred with DFT's help), but not the only one that was blocked, Au at bilayer silica. For K on graphene it gave a binding 46% (0.46 eV) stronger, and a height just over 7% lower, than those on graphite, against marks of 25% and 7%. It met our marks on 6 bond lengths in graphene's holes (1.2% off on average; 4 are EXAFS fits of N-doped carbon powders) and on adatoms' sites and magnetism (5 of 6 right, but not Co's site).", "known_errors": "The search can miss a lower path or minimum. A second one, with other random starts and twice the effort, moved 5 of 58 random cases' barriers by over 0.1 eV: one down by 0.4 eV (53%), and four up by 8 to 14%. Another learned potential led DFT to a barrier over 0.1 eV lower in 2 of 27 (by 4 to 5%), and to such a deeper minimum in 1 of 28 (by 7% of its binding). Cells about twice as large moved 10 barriers by 0.05 eV on average (1.5% of their mean, but 45% of the smallest), and their binding energies by up to 7%, though the cases that depend most on the k-mesh weren't among them. In 4 cases VASP, on the same structures, differed by up to 0.02 eV in the barrier (at most 8%) and up to 0.13 eV in the binding energy (29% of that one).", "definitions": "A minimum counts if the guest has pulled none of the sheet's atoms from its place, or else only where no other was found. A landing is the lowest such one that an atom dropped from that side relaxed into, which can lie within the sheet, or at which the proposed paths stopped at over 2.9 Å from the middle on that side, if the way from there has the same top. A barrier is the path's top over that landing, so it leaves out the energy to get away again afterwards. The binding energy is the free atom's and the empty sheet's, less that of the deepest minimum that counts, which needn't lie on the path. A height is over the sheet's middle plane, as that lies about the atom. The solid metal is fcc Al. An atom is out of its place if it has lost over half of its bonds or, except at a landing, if the guest has taken its site. Such exchanges weren't searched for, and can lie much deeper.", "doubts": ["Some of these results are doubtful; see the notes after them."], "empty_sheet": {"cell": "Ga32Se32", "unstrained_lattice_constant_A": 3.751, "faces_are_alike": true, "widest_straight_channel_radius_to_the_nuclei_A": 2.17, "cell_moment_muB": {"r²SCAN+rVV10": 0.0, "HSE06+rVV10": 0.0, "rev-vdW-DF2": 0.0, "RPBE": 0.0}, "highest_filled_and_lowest_empty_level_from_the_upper_vacuum_eV": {"r²SCAN+rVV10": [-6.15, -3.47], "HSE06+rVV10": [-6.45, -3.37]}}, "free_atom_moment_muB": {"r²SCAN+rVV10": 1.0, "HSE06+rVV10": 1.0, "rev-vdW-DF2": 1.0, "RPBE": 1.0}, "outcome": "There is no barrier to give, as no path gave a reliable top.", "energies": {"binding_energy_eV": {"r²SCAN+rVV10": 0.79, "HSE06+rVV10": 0.85, "rev-vdW-DF2": 0.98, "RPBE": 0.57}, "deepest_minimum_over_the_solid_metal_eV": {"r²SCAN+rVV10": 2.94}}, "agreement": {"binding_energy": "The 4 functionals span 0.41 eV (52% of r²SCAN+rVV10's value), and agree on the sign."}, "landing_from_above": {"height_A": 4.32, "nearest_neighbours_A": {"Se": [2.81, 2.81, 3.0]}, "guest_hirshfeld_moment_muB": 0.27, "guest_bader_charge_e": 0.64, "largest_move_of_a_sheet_atom_A": 0.2, "cell_moment_muB": {"r²SCAN+rVV10": 1.0, "HSE06+rVV10": 1.0, "rev-vdW-DF2": 1.0, "RPBE": 1.0}, "highest_filled_and_lowest_empty_level_from_the_upper_vacuum_eV": {"r²SCAN+rVV10": [-3.92, -3.52], "HSE06+rVV10": [-3.92, -3.39]}}, "path": {"about": "From above to below, in r²SCAN+rVV10, without the finer mesh. Energies count from the landing from above, and the images' include the smearing's entropy.", "steps": [{"minimum_eV": 0.0, "height_A": 4.32, "nearest_neighbours_A": {"Se": [2.81, 2.81, 3.0]}}, {"hop": "its band gave no reliable top"}, {"minimum_eV": 0.01, "height_A": 4.34, "nearest_neighbours_A": {"Se": [2.86, 2.87, 2.87]}}, {"hop": "climbed", "top_eV": 0.68, "images_height_A": [4.34, 3.93, 3.13, 2.82, 2.52, 2.37, 2.59, 2.71, 2.06], "images_eV": [0.01, 0.45, 0.54, 0.58, 0.68, 0.45, 0.27, 0.08, 0.01], "images_cell_moment_muB": [1.0, 1.0, 1.0, 1.0, 1.0, 1.0, 1.0, 1.0, 1.0]}, {"minimum_eV": 0.01, "height_A": 2.06, "nearest_neighbours_A": {"Ga": [2.4], "Se": [2.41, 2.42, 2.43]}}, {"hop": "climbed", "top_eV": 0.72, "images_height_A": [2.06, 2.64, 2.34, 2.82, 2.83, 2.52, 2.13], "images_eV": [0.01, 0.18, 0.46, 0.58, 0.72, 0.28, 0.05], "images_cell_moment_muB": [1.0, 1.0, 1.0, 1.0, 1.0, 1.0, 1.0]}, {"minimum_eV": 0.05, "height_A": 2.13, "nearest_neighbours_A": {"Se": [2.23], "Ga": [2.48, 2.48]}}, {"hop": "climbed", "top_eV": 0.74, "images_height_A": [2.13, 1.05, 0.39, 0.11, 0.16], "images_eV": [0.05, 0.26, 0.59, 0.74, 0.67], "images_cell_moment_muB": [1.0, 1.0, 1.0, 1.0, 1.0]}, {"minimum_eV": 0.67, "height_A": 0.16, "nearest_neighbours_A": {"Ga": [2.43, 2.57], "Se": [2.54]}}, {"hop": "climbed", "top_eV": 0.69, "images_height_A": [0.16, 0.14, 0.22, -0.0, -0.25, -0.16], "images_eV": [0.67, 0.69, 0.5, 0.41, 0.66, 0.67], "images_cell_moment_muB": [1.0, 1.0, 1.0, 1.0, 1.0, 1.0], "its_dips_relaxed": [{"minimum_eV": 0.37, "height_A": -0.02, "nearest_neighbours_A": {"Se": [2.4, 2.46], "Ga": [2.45]}}]}, {"minimum_eV": 0.67, "height_A": -0.16, "nearest_neighbours_A": {"Ga": [2.43, 2.57], "Se": [2.54]}}, {"hop": "a copy of another by symmetry", "top_eV": 0.74, "images_height_A": [-0.16, -0.11, -0.39, -1.05, -2.13], "images_eV": [0.67, 0.74, 0.59, 0.26, 0.05], "images_cell_moment_muB": [1.0, 1.0, 1.0, 1.0, 1.0]}, {"minimum_eV": 0.05, "height_A": -2.13, "nearest_neighbours_A": {"Se": [2.23], "Ga": [2.48, 2.48]}}, {"hop": "climbed", "top_eV": 0.76, "images_height_A": [-2.13, -2.22, -1.99, -2.59, -2.98, -2.92, -2.06], "images_eV": [0.05, 0.54, 0.76, 0.22, 0.11, 0.1, 0.01], "images_cell_moment_muB": [1.0, 1.0, 1.0, 1.0, 1.0, 1.0, 1.0]}, {"minimum_eV": 0.01, "height_A": -2.06, "nearest_neighbours_A": {"Ga": [2.4], "Se": [2.41, 2.42, 2.43]}}, {"hop": "climbed", "top_eV": 0.68, "images_height_A": [-2.06, -2.67, -2.59, -2.33, -2.52, -2.83, -3.29, -3.89, -4.34], "images_eV": [0.01, 0.08, 0.25, 0.44, 0.68, 0.58, 0.6, 0.48, 0.01], "images_cell_moment_muB": [1.0, 1.0, 1.0, 1.0, 1.0, 1.0, 1.0, 1.0, 1.0]}, {"minimum_eV": 0.01, "height_A": -4.34, "nearest_neighbours_A": {"Se": [2.86, 2.87, 2.87]}}, {"hop": "its band gave no reliable top"}, {"minimum_eV": 0.0, "height_A": -4.32, "nearest_neighbours_A": {"Se": [2.81, 2.81, 3.0]}}]}, "structures": {"about": "Cartesian positions in Å, from r²SCAN+rVV10, of the guest and of 24 of the sheet's atoms about its way.", "cell": [[15.003, 0.0, 0.0], [-7.501, 12.993, 0.0], [0.0, 0.0, 19.0]], "empty": ["Ga 0.00 2.17 1.22", "Ga 0.00 2.17 -1.22", "Se 1.88 1.08 2.37", "Se 1.88 1.08 -2.37", "Se 0.00 4.33 2.37", "Se 0.00 4.33 -2.37", "Ga 1.88 -1.08 1.22", "Ga 1.88 -1.08 -1.22", "Se 3.75 -2.17 2.37", "Se 3.75 -2.17 -2.37", "Ga 3.75 2.17 1.22", "Ga 3.75 2.17 -1.22", "Se -3.75 -2.17 2.37", "Se -3.75 -2.17 -2.37", "Ga -3.75 2.17 1.22", "Ga -3.75 2.17 -1.22", "Se -1.88 1.08 2.37", "Se -1.88 1.08 -2.37", "Ga 0.00 -4.33 1.22", "Ga 0.00 -4.33 -1.22", "Ga -1.88 -1.08 1.22", "Ga -1.88 -1.08 -1.22", "Se 0.00 -2.17 2.37", "Se 0.00 -2.17 -2.37"], "landing_from_above": ["Al 0.30 -0.18 4.34", "Ga -0.04 2.17 1.23", "Ga -0.06 2.17 -1.21", "Se 1.87 1.07 2.36", "Se 1.85 1.10 -2.35", "Se 0.00 4.34 2.37", "Se 0.00 4.33 -2.36", "Ga 1.91 -1.10 1.19", "Ga 1.87 -1.08 -1.24", "Se 3.75 -2.17 2.39", "Se 3.75 -2.16 -2.38", "Ga 3.82 2.18 1.22", "Ga 3.74 2.17 -1.22", "Se -3.76 -2.16 2.37", "Se -3.76 -2.17 -2.36", "Ga -3.71 2.14 1.22", "Ga -3.82 2.20 -1.23", "Se -1.77 1.02 2.53", "Se -1.92 1.11 -2.39", "Ga 0.02 -4.40 1.22", "Ga -0.01 -4.33 -1.22", "Ga -1.90 -1.05 1.23", "Ga -1.90 -1.03 -1.21", "Se 0.01 -2.16 2.36", "Se -0.03 -2.15 -2.35"]}, "notes_on_the_results": {"doubts": ["The finer k-mesh moved r²SCAN+rVV10's binding energy from 0.94 to 0.79 eV, so it probably depends on the cell's size too."]}, "run_times": ["relaxation with r²SCAN+rVV10 in our DFT code (4 atoms): 10 s on 8 vCPUs (AMD EPYC).", "starting structures, relaxed by the learned potential PET-MAD-S 1.6 (64 atoms): 26 s on 4 vCPUs (AMD EPYC).", "r²SCAN+rVV10 relaxations in our DFT code, with searches for lower electronic states, 10 runs (64 to 65 atoms): 45 to 323 s each on 16 vCPUs (AMD EPYC).", "a search for resting places and paths, by the learned potential PET-MAD-S 1.6 (65 atoms): 658 s on 8 vCPUs (AMD EPYC).", "r²SCAN+rVV10 climbing elastic band in our DFT code, with a search for lower electronic states at its top, 7 runs (65 atoms): 195 to 2,851 s each on 16 vCPUs (AMD EPYC).", "single points in our DFT code, with searches for lower electronic states, by r²SCAN+rVV10, rev-vdW-DF2, RPBE, 4 runs (1 to 65 atoms): 148 to 612 s each on 16 vCPUs (AMD EPYC, AMD EPYC 9755).", "HSE06+rVV10 single point in our DFT code, started from r²SCAN+rVV10's, with searches for lower electronic states, 3 runs (1 to 65 atoms): 21 to 27 s each on one H200.", "r²SCAN+rVV10 relaxation of the solid metal in our DFT code (1 atoms): 6 s on 8 vCPUs (AMD EPYC)."]}